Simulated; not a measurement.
{"formula": "La2Pt4In3Si", "space_group": "P-4m2", "property": "relaxed structure and formation energy", "method": {"name": "r²SCAN", "program": "our DFT code", "known_error": "On alloys and other crystals with few anions or none in our tests, it missed measured formation enthalpies by 0.05 eV per atom and volumes by 1.5% on average. Its competing phases and elements may have used any of our builds. Put on one zero, their energies agreed within 0.13 meV per atom in nine of ten, but about one magnetic run in fifty ended in another state."}, "notes": ["A learned potential took the relaxation's first steps, and DFT finished it. No distortion of lower symmetry was looked for, except any that an order of spins or orbitals brings, so the crystal may be unstable against one.", "The values with spin–orbit coupling rest on a further run, with no atom moved. All the others leave it out. In our tests on six compounds, our DFT code and VASP differed by 0.01 eV per atom on average in the coupling's effect on the formation energy.", "The hull is built from a list of measured and predicted phases of these elements, in the same method. Most of those were relaxed by a learned potential and then loosely by DFT, which in a few left the potential's cell as it was.", "In our tests the cohesive energies of 22 transition metals missed by 0.4 eV per atom on average, and a compound carries its elements' errors in proportion.", "The states at the Fermi level are averaged over about 0.1 eV.", "A label such as Pt1 counts that element's sites, in the structure's order.", "The formation energy is relative to double hcp La, fcc Pt, tetragonal In and diamond Si.", "Our list of phases has no other structure of this formula, so none was compared."], "values": {"formation_energy_eV_per_atom": -0.881, "energy_above_hull_meV_per_atom": 141, "cohesive_energy_eV_per_atom": 5.13, "band_gap_eV": 0.0, "states_at_fermi_level_per_eV_per_atom": 0.56, "unenhanced_sommerfeld_coefficient_mJ_per_K2_per_mol_of_atoms": 1.32, "density_g_per_cm3": 10.88, "volume_Å3_per_atom": 21.84, "magnetic_order": "none", "formation_energy_with_spin_orbit_eV_per_atom": -0.858, "band_gap_with_spin_orbit_eV": 0.0, "states_at_fermi_level_with_spin_orbit_per_eV_per_atom": 0.57, "dimensions_of_bonding": 3, "is_polar": false, "nearest_neighbours_Å": {"Pt–In": 2.59, "Pt–Si": 2.59, "La–In": 3.45}, "neighbours": {"La": "6 In (2 at 3.45 and 4 at 3.48 Å), 2 Si at 3.45 Å and 9 Pt (4 at 3.46, 4 at 3.54 and 1 at 3.75 Å)", "Pt1 and Pt2": "4 In at 2.67 Å, 4 Pt at 3.26 Å and 4 La at 3.46 Å [distorted cuboctahedron]", "Pt3": "3 In (2 at 2.59 and 1 at 2.63 Å), 2 Si at 2.59 Å and 5 La (4 at 3.54 and 1 at 3.75 Å)", "In1": "4 Pt at 2.59 Å, 4 Si at 3.26 Å and 4 La at 3.45 Å", "In2": "5 Pt (1 at 2.63 and 4 at 2.67 Å) and 4 La at 3.48 Å", "Si": "4 Pt at 2.59 Å, 4 In at 3.26 Å and 4 La at 3.45 Å"}, "lowest_mixture_of_other_formulas": [{"formula": "La2Pt3In4", "space_group": "Pnma", "share_of_atoms": 0.45, "formation_energy_eV_per_atom": -0.954, "structure_is_by_analogy": true}, {"formula": "LaPt2InSi", "space_group": "P4/nmm", "share_of_atoms": 0.333, "formation_energy_eV_per_atom": -1.097, "structure_is_from": "OQMD"}, {"formula": "LaPt3Si", "space_group": "P4mm", "share_of_atoms": 0.167, "formation_energy_eV_per_atom": -1.175, "structure_is_from": "the Materials Project"}, {"formula": "PtIn2", "space_group": "Fm-3m", "share_of_atoms": 0.05, "formation_energy_eV_per_atom": -0.608, "structure_is_from": "the Materials Project"}], "energy_above_that_mixture_meV_per_atom": 141}, "structure": {"cell": {"a": 4.606, "c": 10.298}, "sites": [["La", "2g", 0, 0.5, 0.2503], ["Pt", "1a", 0, 0, 0], ["Pt", "1b", 0.5, 0.5, 0], ["Pt", "2g", 0, 0.5, 0.6141], ["In", "1c", 0.5, 0.5, 0.5], ["In", "2g", 0, 0.5, 0.8692], ["Si", "1d", 0, 0, 0.5]], "relaxed_in": "r²SCAN", "before_relaxation": {"source": "a guess, made by putting other elements into a known structure and scaling its cell", "space_group": "P-4m2", "cell": {"a": 4.536, "c": 10.607}, "sites": [["La", "2g", 0, 0.5, 0.256], ["Pt", "1a", 0, 0, 0], ["Pt", "1b", 0.5, 0.5, 0], ["Pt", "2g", 0, 0.5, 0.6247], ["In", "1c", 0.5, 0.5, 0.5], ["In", "2g", 0, 0.5, 0.8734], ["Si", "1d", 0, 0, 0.5]]}}, "notes_on_the_results": {"notes": ["No lower state came from starting with parallel or opposed spins."]}, "run_times": {"relaxation_and_ground_state": ["The learned potential PET-MAD, first guess at the structure, which DFT may not use (10 atoms): 11 s on 4 vCPUs (AMD EPYC).", "Our DFT code, r²SCAN single point, 9 runs: from 10 s (10 atoms, 144 k-points, light settings) to 46 s (20 atoms, 72 k-points, spin-polarised, light settings) on 4 vCPUs (AMD EPYC), summing to 4.0 min.", "Our DFT code, r²SCAN single point, 2 runs (20 atoms, 72 k-points, spin-polarised, light settings): 21 to 27 s each on 16 vCPUs (AMD EPYC).", "Our DFT code, r²SCAN relaxation (10 atoms, 192 k-points, 6 steps): 14 s on 16 vCPUs (AMD EPYC).", "Our DFT code, r²SCAN single point with band energies (10 atoms, 196 k-points, bands at 121 k-points): 13 s on 16 vCPUs (AMD EPYC).", "Our DFT code, r²SCAN single point with density of states (10 atoms, 147 k-points, 1,176-point k-mesh for the density of states): 14 s on 16 vCPUs (AMD EPYC).", "Our DFT code, r²SCAN+SOC single point with density of states (10 atoms, 147 k-points, 1,176-point k-mesh for the density of states): 34 s on 16 vCPUs (AMD EPYC).", "Together these used 49 vCPU-minutes."]}}